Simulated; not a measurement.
{"formula": "Gd4IrIn", "space_group": "F-43m", "property": "magnetic moments under pressure", "method": {"name": "r²SCAN, from cells of slightly less and more volume with the shape and atoms relaxed, at 0 K", "program": "dft", "known_error": "In our tests of r²SCAN on three strongly magnetic metals, the net moment's fall with pressure was within 12% of the measured one in two of them, but three times too small in YFe₂, and in 29 crystals whose d ln m/d ln V was 1 or more, another meta-GGA found no magnetic order in half, and typically differed by a factor of two in the rest."}, "notes": ["The values leave out spin–orbit coupling.", "The remaining notes are on the crystal's structure and ground state.", "r²SCAN can choose the wrong magnetic order in a metal."], "caution": "The crystal's structure or ground state is in some doubt; see the notes after the results.", "structure": {"cell": {"a": 13.773}, "sites": [["Gd", "16e", 0.0984, 0.0984, 0.0984], ["Gd", "24f", 0.3099, 0, 0], ["Gd", "24g", 0.5581, 0.25, 0.25], ["Ir", "16e", 0.891, 0.891, 0.891], ["In", "16e", 0.332, 0.332, 0.332]], "relaxed_in": "r²SCAN", "starting_structure": "a calculated one from the Materials Project"}, "values": {"log_moment_slope_with_log_volume": 0.07, "hydrostatic_bulk_modulus_GPa": 64.9}, "ground_state": {"method": "r²SCAN", "program": "dft", "energy_above_hull_meV_per_atom": 0, "magnetic_order": "ferrimagnetic", "kind_of_order_is_decided_in_this_method": false}, "notes_on_the_results": {"notes": ["With 2% less and more volume (steps of 0.02 in ln V), and the shape and atoms relaxed, in the same magnetic order, the pressure changes by +1.35 and −1.25 GPa, which is a bulk modulus of 64.9 GPa.", "The integral of the spin density's size, which is 5.12 μB per atom, changes by −0.13% when squeezed and by +0.13% when stretched, so d ln m/d ln V is 0.07. The net moment changes by −0.011 and +0.008 μB per formula unit.", "The remaining notes are on the crystal's structure and ground state.", "The magnetic order is undecided, since the lowest states are too close to rank with confidence.", "In its magnetic order, a distortion shifts atoms by up to 0.03 Å, which is averaged out in the structure that is given."]}, "run_times": {"this_property": ["r²SCAN relaxation in a fixed cell, 5 runs (24 atoms, 5×5×5 k-mesh, spin-polarised): from 6.1 min to 8.9 min (both of those: 3 steps) on 16 vCPUs (Intel Xeon), summing to 39 min."]}}